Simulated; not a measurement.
{"material": "amorphous SiO₂/largely crystalline HfO₂ with an oxide layer of 50% Sc and 50% Ta, at 10.9×10¹⁴ cations/cm²", "family": "thinner and thicker dipole layers between amorphous silica and largely crystalline hafnia", "design": {"dopant": "Ta", "codopant": "Sc", "share": 50, "cations": 12}, "added_cations_1e14_per_cm2": {"Sc": 5.44, "Ta": 5.44}, "method": "Learned potentials made this structure. NEP89 quenched the two films, and PET-MAD relaxed them, and then, with every mass set to 25 u, melted the middle of the stack at 5000 K, held it at 3200 K for 4.5 ps, cooled it to 1400 K in 9 ps and then to 100 K, and relaxed it. r²SCAN at 500 eV (PAW, Γ point, dipole correction) then relaxed it for up to 12 steps, towards 0.12 eV/Å. Atoms tagged 0 stayed where the potentials put them, and those tagged 2 moved as one body. The undoped stacks' and crystalline oxides' values were calculated beforehand in the DFT code, with the same PAW files. A threshold shift is the vacuum step of a blank, which is the same stack with a layer of HfO₂, less this stack's. The blank's layer has as many cations as this one. What HSE06 adds to the blank is taken from a blank with eight. No cell was tested for whether bonds still join the silica to the hafnia.", "check_against_measurements": "At this dose the method failed its check. With La, Al and Y, mean shifts from the blank were 0.37 V off, where predicting no shift gives 0.29, though the three came out in the measured order. From the stack with no layer, which wasn't the check's zero, they were 0.20 V off. The measured values were interpolated or scaled from other doses, and the other elements and quantities are unchecked at this one. Measured with Sc alone, in other stacks: −0.05 V for a whole film of its oxide, with fixed charge taken out (Adachi et al., ECS Transactions 11(4), 157, 2007). Measured with Ta alone, in other stacks: about +0.1 V from a cap of unknown dose (Sato et al., VLSI Symposium 2008).", "limits": "There is no silicon channel, gate metal or fixed charge, and the layer was put at the interface by hand. The potentials have no explicit long-range electrostatics. PET-MAD's energies favour large dipoles more than r²SCAN's do, so it probably exaggerates differences between layers. The slab's free faces can set its gap. The melt's height is fixed by an assumed volume for each oxide, which the added thickness mostly repeats.", "note": "This is one small glass. Its step scatters from glass to glass by 0.6 to 1.2 V, depending on the layer, so only the mean of many is a prediction. A state's shares are as the DFT code divides it among the atoms, and another division would give other shares.", "zero_of_the_shifts": "The blank only adds HfO₂ to HfO₂, which should shift nothing, yet its vacuum step lies 0.41 ± 0.05 V from that of the stack with no layer, for an unknown cause. So the zero of these shifts is unsure by about that much, and those from the blank were mostly more negative than the measured ones. This layer's mean shift is negative from the blank and positive from the stack with no layer, so the calculation doesn't show which way it moves a threshold.", "threshold_shift_of_all_cells_V": {"mean": -0.111, "standard_error": 0.075, "cells": 128, "mean_from_the_stack_with_no_layer": 0.299}, "r2SCAN": {"vacuum_step_hafnia_less_silica_eV": -1.552, "slab_gap_eV": 3.905, "highest_filled_state_shares": {"Si": 0.02, "O": 0.95, "Hf": 0.02, "Sc": 0.01, "Ta": 0.0}, "lowest_empty_state_shares": {"Si": 0.01, "O": 0.32, "Hf": 0.03, "Sc": 0.03, "Ta": 0.61}, "threshold_shift_V": 0.099, "largest_force_left_eV_per_angstrom": 0.076, "dopants": {"Sc": {"effective_coordination_number": 4.64, "oxygen_bond_angstrom": 2.061, "share_of_its_oxygens_on_Si": 0.33, "share_of_its_oxygens_on_Hf": 0.63}, "Ta": {"effective_coordination_number": 5.17, "oxygen_bond_angstrom": 1.944, "share_of_its_oxygens_on_Si": 0.33, "share_of_its_oxygens_on_Hf": 0.53}}, "Si_O_Si_bridges": 37, "oxygens_on_one_Si": 22, "O_O_bonds": 0}, "structure_from_the_learned_potentials": {"cell_angstrom": [10.5, 10.5, 31.0], "elements": "Si O O O O Si O Si O O O O O O O O Si O O O O Si Si O Si Si Si Si O O O O O O O O O Si O O O Si Si O O O Si O Si Si Si Si O O Si O O O O O O O Si Si O O Si Si O Si O O O O O O O Hf O O O O O O Hf Hf Hf Hf Hf Hf Hf O O Hf Hf Hf Hf Hf Hf Hf Hf Hf Hf O O O O O Hf O O O Hf O O Hf O O O O O O O O O O O O O Hf O O Hf O O O O O Hf O O O O O O Sc O O Ta O Ta O Sc O O O O O O Sc O O O O O O O Sc O O O O Sc Ta Sc Ta Ta Ta O O", "tags": "000001100110010111111111100010001000000110111110011101001001010011111110221112121112121112222121111112212212211121221112221222122211222211122112111111111111111111111111111111111111", "positions_angstrom": [[9.438, 1.567, 7.522], [3.667, 6.087, 7.681], [10.252, 8.343, 5.901], [7.912, 2.169, 7.674], [0.241, 3.894, 8.803], [9.75, 7.963, 12.576], [5.758, 9.658, 13.934], [0.986, 3.529, 7.429], [6.335, 0.138, 7.436], [6.697, 5.514, 11.63], [3.975, 3.386, 10.698], [3.45, 8.221, 9.204], [4.907, 9.695, 5.544], [2.739, 5.817, 11.785], [9.073, 8.654, 8.4], [0.638, 7.262, 13.084], [9.223, 5.946, 17.222], [4.666, 0.856, 11.383], [0.54, 4.858, 11.019], [2.941, 8.332, 12.54], [0.994, 9.091, 16.041], [6.263, 6.865, 10.866], [8.706, 2.968, 14.198], [8.454, 7.172, 13.066], [9.922, 4.815, 9.846], [6.342, 1.71, 7.791], [2.511, 9.424, 8.614], [1.383, 8.343, 6.105], [3.363, 0.018, 14.087], [2.467, 2.821, 7.552], [5.47, 8.047, 7.485], [5.261, 2.635, 6.975], [6.434, 2.919, 11.587], [9.355, 0.16, 6.741], [1.267, 4.969, 6.755], [10.402, 2.577, 6.666], [9.43, 6.233, 9.141], [3.481, 10.419, 5.956], [10.253, 1.352, 8.916], [1.761, 10.312, 9.747], [5.266, 6.442, 9.672], [2.72, 5.62, 6.435], [2.233, 6.952, 12.82], [8.556, 4.099, 10.375], [5.836, 1.922, 9.302], [5.648, 7.897, 11.962], [6.508, 7.161, 16.732], [7.583, 8.795, 6.156], [6.082, 9.27, 6.621], [5.194, 2.238, 10.752], [4.641, 10.151, 14.989], [8.99, 7.685, 9.672], [2.229, 6.995, 5.671], [10.156, 0.562, 11.332], [9.071, 9.065, 6.812], [2.196, 9.582, 5.386], [8.405, 4.011, 12.994], [1.453, 8.596, 7.711], [3.56, 4.339, 5.768], [7.456, 7.666, 10.141], [3.37, 10.364, 7.596], [9.894, 8.104, 10.945], [4.518, 7.212, 8.493], [3.714, 2.834, 6.455], [8.763, 1.485, 13.501], [9.738, 4.46, 17.678], [9.916, 0.484, 12.932], [7.525, 4.112, 11.64], [1.508, 2.293, 10.724], [0.692, 1.001, 10.178], [4.986, 1.035, 15.769], [3.457, 1.497, 5.525], [0.299, 9.742, 23.588], [3.803, 1.968, 23.796], [0.253, 3.161, 20.21], [5.586, 8.627, 21.845], [7.363, 6.209, 19.961], [7.302, 0.496, 25.176], [3.839, 3.401, 20.067], [7.298, 9.741, 23.589], [2.235, 4.985, 16.578], [2.028, 0.669, 21.769], [5.492, 5.881, 21.606], [5.55, 6.902, 25.607], [5.553, 2.13, 20.325], [3.801, 0.494, 25.175], [0.276, 4.71, 21.519], [7.317, 9.974, 21.466], [0.593, 9.924, 17.98], [2.05, 8.333, 24.072], [9.051, 3.086, 24.092], [9.048, 4.46, 25.561], [2.051, 1.646, 25.612], [0.552, 3.16, 16.831], [5.55, 8.332, 24.072], [9.092, 7.263, 20.182], [1.476, 7.133, 16.035], [3.803, 4.8, 21.546], [7.297, 4.787, 21.482], [3.822, 9.997, 21.486], [0.356, 10.009, 21.438], [7.299, 5.752, 25.186], [3.8, 5.753, 25.186], [2.088, 5.88, 21.798], [9.049, 6.901, 25.607], [5.549, 9.707, 25.539], [5.241, 3.301, 17.833], [2.048, 4.46, 25.561], [5.551, 3.084, 24.093], [9.118, 0.604, 21.53], [9.072, 8.601, 21.841], [9.074, 5.852, 21.722], [0.3, 5.752, 25.185], [0.746, 0.752, 19.669], [3.798, 4.492, 23.607], [0.301, 0.496, 25.175], [9.15, 10.177, 18.275], [2.096, 3.305, 21.887], [2.406, 3.607, 13.168], [0.299, 4.494, 23.605], [5.55, 4.46, 25.56], [7.3, 4.494, 23.606], [2.07, 8.586, 21.879], [0.3, 1.971, 23.796], [9.053, 9.705, 25.54], [2.049, 6.902, 25.605], [3.576, 5.891, 19.691], [3.8, 7.216, 23.79], [0.299, 7.215, 23.788], [9.05, 8.331, 24.072], [7.236, 3.362, 20.049], [9.42, 7.213, 18.206], [2.052, 3.084, 24.092], [9.051, 1.644, 25.614], [7.3, 7.215, 23.789], [7.302, 1.97, 23.798], [0.406, 1.172, 16.879], [3.76, 8.568, 19.916], [2.034, 7.237, 20.227], [5.553, 1.645, 25.614], [2.051, 9.707, 25.54], [0.476, 8.714, 19.822], [5.576, 0.647, 21.73], [3.795, 9.741, 23.587], [7.195, 0.845, 19.824], [4.348, 9.65, 12.306], [7.341, 8.766, 19.779], [5.339, 7.232, 17.918], [2.96, 4.197, 14.91], [0.371, 6.104, 20.016], [2.267, 3.957, 11.358], [8.976, 3.371, 21.988], [6.741, 7.844, 13.703], [5.523, 3.342, 21.969], [2.215, 2.616, 15.584], [7.165, 1.29, 17.211], [2.039, 2.982, 18.413], [4.187, 8.97, 16.013], [2.543, 6.256, 14.376], [8.94, 2.21, 20.34], [2.276, 7.571, 17.888], [4.697, 3.833, 15.238], [7.372, 3.058, 15.167], [0.767, 0.83, 13.695], [10.233, 6.344, 15.976], [5.969, 6.968, 15.234], [7.618, 5.966, 16.906], [5.665, 7.289, 20.132], [9.488, 9.446, 13.218], [9.998, 3.298, 15.103], [3.727, 1.004, 20.044], [7.204, 8.677, 16.841], [3.523, 4.363, 18.284], [2.054, 2.124, 20.259], [1.715, 0.509, 15.246], [6.01, 2.493, 16.317], [3.881, 8.955, 17.912], [7.315, 10.089, 18.136], [2.621, 10.301, 17.822], [5.335, 10.038, 18.348]]}, "structure_after_r2SCAN": {"cell_angstrom": [10.5, 10.5, 31.0], "elements": "Si O O O O Si O Si O O O O O O O O Si O O O O Si Si O Si Si Si Si O O O O O O O O O Si O O O Si Si O O O Si O Si Si Si Si O O Si O O O O O O O Si Si O O Si Si O Si O O O O O O O Hf O O O O O O Hf Hf Hf Hf Hf Hf Hf O O Hf Hf Hf Hf Hf Hf Hf Hf Hf Hf O O O O O Hf O O O Hf O O Hf O O O O O O O O O O O O O Hf O O Hf O O O O O Hf O O O O O O Sc O O Ta O Ta O Sc O O O O O O Sc O O O O O O O Sc O O O O Sc Ta Sc Ta Ta Ta O O", "tags": "000001100110010111111111100010001000000110111110011101001001010011111110221112121112121112222121111112212212211121221112221222122211222211122112111111111111111111111111111111111111", "positions_angstrom": [[9.438, 1.567, 7.522], [3.667, 6.087, 7.681], [10.252, 8.343, 5.901], [7.912, 2.169, 7.674], [0.241, 3.894, 8.803], [9.884, 7.947, 12.559], [5.948, 9.562, 13.916], [0.986, 3.529, 7.429], [6.335, 0.138, 7.436], [6.775, 5.516, 11.664], [4.058, 3.369, 10.702], [3.45, 8.221, 9.204], [4.907, 9.695, 5.544], [2.856, 5.814, 11.749], [9.073, 8.654, 8.4], [0.757, 7.201, 13.033], [9.511, 5.856, 17.228], [4.776, 0.856, 11.44], [0.626, 4.897, 11.0], [3.034, 8.33, 12.557], [1.268, 9.015, 16.062], [6.302, 6.836, 10.85], [8.904, 2.954, 14.222], [8.587, 7.165, 13.059], [9.972, 4.835, 9.858], [6.342, 1.71, 7.791], [2.511, 9.424, 8.614], [1.383, 8.343, 6.105], [3.575, -0.067, 14.142], [2.467, 2.821, 7.552], [5.47, 8.047, 7.485], [5.261, 2.635, 6.975], [6.512, 2.922, 11.616], [9.355, 0.16, 6.741], [1.267, 4.969, 6.755], [10.402, 2.577, 6.666], [9.43, 6.233, 9.141], [3.481, 10.419, 5.956], [10.253, 1.352, 8.916], [1.784, 10.33, 9.74], [5.297, 6.43, 9.655], [2.72, 5.62, 6.435], [2.355, 6.928, 12.808], [8.634, 4.101, 10.424], [5.873, 1.912, 9.315], [5.687, 7.85, 11.956], [6.784, 7.064, 16.743], [7.583, 8.795, 6.156], [6.082, 9.27, 6.621], [5.277, 2.233, 10.778], [4.872, 10.056, 15.01], [9.018, 7.69, 9.674], [2.229, 6.995, 5.671], [10.223, 0.578, 11.34], [9.071, 9.065, 6.812], [2.196, 9.582, 5.386], [8.513, 3.989, 13.03], [1.453, 8.596, 7.711], [3.56, 4.339, 5.768], [7.49, 7.665, 10.158], [3.37, 10.364, 7.596], [9.95, 8.111, 10.926], [4.518, 7.212, 8.493], [3.714, 2.834, 6.455], [8.957, 1.463, 13.551], [10.002, 4.369, 17.701], [10.089, 0.462, 12.947], [7.612, 4.106, 11.685], [1.548, 2.316, 10.701], [0.723, 1.024, 10.162], [5.232, 0.935, 15.781], [3.457, 1.497, 5.525], [0.64, 9.628, 23.582], [4.144, 1.854, 23.79], [0.591, 3.069, 20.202], [5.922, 8.521, 21.84], [7.695, 6.092, 19.963], [7.643, 0.382, 25.171], [4.15, 3.292, 20.053], [7.638, 9.628, 23.584], [2.511, 4.934, 16.582], [2.359, 0.573, 21.766], [5.816, 5.774, 21.59], [5.89, 6.789, 25.602], [5.883, 2.03, 20.294], [4.142, 0.38, 25.169], [0.597, 4.608, 21.519], [7.654, 9.868, 21.455], [0.896, 9.843, 18.0], [2.391, 8.219, 24.066], [9.392, 2.972, 24.086], [9.389, 4.346, 25.555], [2.392, 1.532, 25.606], [0.802, 3.078, 16.831], [5.891, 8.219, 24.066], [9.413, 7.162, 20.189], [1.746, 7.054, 16.06], [4.134, 4.69, 21.536], [7.629, 4.673, 21.473], [4.158, 9.9, 21.482], [0.691, 9.904, 21.447], [7.64, 5.638, 25.181], [4.14, 5.639, 25.18], [2.418, 5.771, 21.812], [9.39, 6.788, 25.601], [5.89, 9.593, 25.533], [5.566, 3.14, 17.911], [2.389, 4.346, 25.555], [5.892, 2.971, 24.087], [9.453, 0.497, 21.525], [9.414, 8.493, 21.849], [9.399, 5.749, 21.729], [0.64, 5.638, 25.179], [1.063, 0.66, 19.67], [4.139, 4.379, 23.601], [0.642, 0.382, 25.169], [9.458, 10.027, 18.292], [2.436, 3.187, 21.88], [2.567, 3.612, 13.148], [0.64, 4.38, 23.6], [5.891, 4.347, 25.555], [7.641, 4.381, 23.6], [2.395, 8.484, 21.889], [0.641, 1.857, 23.791], [9.394, 9.591, 25.534], [2.39, 6.788, 25.6], [3.872, 5.771, 19.682], [4.141, 7.102, 23.784], [0.64, 7.102, 23.783], [9.391, 8.218, 24.066], [7.581, 3.247, 20.048], [9.749, 7.112, 18.211], [2.393, 2.971, 24.086], [9.392, 1.531, 25.608], [7.641, 7.102, 23.783], [7.643, 1.856, 23.792], [0.671, 1.095, 16.902], [4.065, 8.458, 19.936], [2.353, 7.124, 20.245], [5.894, 1.531, 25.608], [2.392, 9.594, 25.534], [0.806, 8.617, 19.831], [5.915, 0.544, 21.7], [4.136, 9.627, 23.581], [7.535, 0.736, 19.802], [4.472, 9.62, 12.319], [7.684, 8.647, 19.791], [5.629, 7.117, 17.932], [3.169, 4.142, 14.897], [0.693, 6.002, 20.027], [2.352, 3.962, 11.34], [9.319, 3.265, 21.98], [6.831, 7.704, 13.667], [5.85, 3.23, 21.95], [2.392, 2.566, 15.536], [7.451, 1.16, 17.165], [2.355, 2.888, 18.385], [4.477, 8.862, 16.032], [2.724, 6.224, 14.348], [9.283, 2.093, 20.329], [2.58, 7.488, 17.904], [4.888, 3.726, 15.303], [7.6, 3.034, 15.225], [0.978, 0.803, 13.65], [10.518, 6.24, 15.973], [6.191, 6.838, 15.269], [7.908, 5.885, 16.919], [6.003, 7.191, 20.133], [9.7, 9.418, 13.24], [10.211, 3.265, 15.111], [4.052, 0.895, 20.034], [7.49, 8.57, 16.837], [3.837, 4.256, 18.265], [2.389, 2.028, 20.251], [1.899, 0.437, 15.22], [6.257, 2.392, 16.336], [4.167, 8.857, 17.931], [7.621, 9.997, 18.121], [2.937, 10.218, 17.817], [5.665, 9.873, 18.414]]}, "run_times": ["melt and quench of 2 cells with the learned potential PET-MAD, 64 runs (180 atoms): 2,666 to 7,675 s each on 4 vCPUs (AMD EPYC, Intel Xeon).", "r²SCAN relaxation, 128 runs (180 atoms): 144 to 955 s each on 16 vCPUs (AMD EPYC, Intel Xeon).", "HSE06 single point, 4 runs (180 atoms): 532 to 933 s each on 16 vCPUs (AMD EPYC)."]}